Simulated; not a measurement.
{"material": "K(110) on TaN(11−20) (ε-TaN structure)", "family": "metal films on conducting carbides and nitrides", "design": {"metal": "K(110)", "substrate": "epsilon-TaN(11-20)"}, "interface": "K(110) on TaN(11−20) (ε-TaN structure)", "metal_structure": "bcc", "model": "A clean film on a clean face, at 0 K. It is strained to a common cell with at least six of its atoms to a layer, and never to a smaller one or a multiple of that, even where the two lattices match, so it usually meets the face at many different sites. The work of adhesion is the work to part them, or twice the metal's surface energy if that is less. The contact angle follows from it by the Young–Dupré equation.", "method": "r²SCAN+rVV10 with PAW at 450 eV, in the DFT code. The learned potential PET-MAD searched for the face's reconstruction and the film's placing, and DFT relaxed the lowest that it found, with the ceramic's lower half held and the film's outer layers rigid. There is no dipole correction. Each material's crystal and surface energy, and an insulator's band edges, were calculated once beforehand, and aren't among this design's timed runs.", "check_against_measurements": {"summary": "The work of adhesion was compared with published wetting, mostly read at second hand (Samsonov 1980, Xiao 1996, Nicholas 1998, Frage 2002, and others). Nearly all is of liquid drops, whose works were divided by 0.78, the median ratio of the liquids' measured tensions to the calculated surface energies. Only six pairs on these crystals were scored, too few for a verdict. Changes between Ag, Cu, Co and Ni on TiN were 0.89 J/m² off, against 1.68 for predicting none. The one change of substrate was 2.7 J/m² off, against a single doubtful angle for Co on ZrN, so the least change is supported only for a change of metal. On TiN and TiC, Ag, Cu, Co and Sn came out 0.5 to 1.2 J/m² too high. Pairs that reacted in the laboratory or were disputed were left out, though some are allowed here, such as Co on TiC. The angle was not scored, and the height is unchecked. Those six are all on the rock salt structure. Two that were found later, Cu on Mo₂C and Ag on Ti₂SnC, were missed by 0.1 and 0.2 J/m². The second was calculated to wet fully, so its value is just twice silver's surface energy. The other structures are unchecked, as are films of Sb, Bi and compounds.", "properties": {"work of adhesion": {"bar": "missed, with an error in a change of 1.30 J/m² where at most 0.45 was allowed, on 4 independent changes where 8 were needed", "least_change_taken_as_resolved": "1.5 J/m²"}}}, "known_limit": "The work to part is the strained film's, while the metal's surface energy is the unstrained one. The contact angle, the cap on the work of adhesion and any interface energy therefore mix the two, and may be biased where the strain changes the film's area by over 5%, as it does in this cell. The size of that bias wasn't calculated.", "work_of_adhesion_J_per_m2": 0.26, "work_to_part_J_per_m2": 1.02, "work_to_part_before_sides_relax_J_per_m2": 1.11, "work_to_part_by_PET_MAD_J_per_m2": 0.88, "given_back_as_sides_relax_J_per_m2": {"film": 0.0, "ceramic": 0.09}, "contact_angle_degrees": 0, "metal_surface_energy_J_per_m2": 0.13, "ceramic_surface_energy_mean_of_both_faces_J_per_m2": 2.79, "first_layer_above_highest_ceramic_atom_angstrom": 2.48, "first_layer_to_nearest_ceramic_atom": {"K–Ta": {"least_angstrom": 3.32, "mean_angstrom": 3.45, "film_atoms": 6, "film_atoms_near_the_least": 6, "near_means_within_angstrom": 0.35}, "K–N": {"least_angstrom": 2.76, "mean_angstrom": 2.85, "film_atoms": 6, "film_atoms_near_the_least": 6, "near_means_within_angstrom": 0.35}}, "in_the_top_angstrom_of_a_cell_of_the_bare_face": "3 N and 3 Ta", "area_angstrom2": 130.5, "film_principal_strains": [0.0667, 0.0261], "angle_as_laid_between_film_shortest_in_plane_bond_and_face_shortest_repeat_degrees": 0.0, "k_mesh": [3, 2, 1], "crystals": ["TaN is indexed in P-62m, with a = 5.189 Å, c = 2.904 Å, as DFT relaxed it. It started from the Crystallography Open Database's entry 2106407, which PET-MAD relaxed first."], "structure_relaxed_by_PET_MAD": {"cell_angstrom": [[-8.988, 2.904, 0.0], [0.0, -14.521, 0.0], [0.0, 0.0, 33.799]], "elements": ["Ta", "Ta", "Ta", "Ta", "Ta", "Ta", "Ta", "Ta", "Ta", "Ta", "Ta", "Ta", "Ta", "Ta", "Ta", "N", "N", "N", "N", "N", "N", "N", "N", "N", "N", "N", "N", "N", "N", "N", "Ta", "Ta", "Ta", "Ta", "Ta", "Ta", "Ta", "Ta", "Ta", "Ta", "Ta", "Ta", "Ta", "Ta", "Ta", "N", "N", "N", "N", "N", "N", "N", "N", "N", "N", "N", "N", "N", "N", "N", "Ta", "Ta", "Ta", "Ta", "Ta", "Ta", "Ta", "Ta", "Ta", "Ta", "Ta", "Ta", "Ta", "Ta", "Ta", "N", "N", "N", "N", "N", "N", "N", "N", "N", "N", "N", "N", "N", "N", "N", "Ta", "Ta", "Ta", "Ta", "Ta", "Ta", "Ta", "Ta", "Ta", "Ta", "Ta", "Ta", "Ta", "Ta", "Ta", "N", "N", "N", "N", "N", "N", "N", "N", "N", "N", "N", "N", "N", "N", "N", "K", "K", "K", "K", "K", "K", "K", "K", "K", "K", "K", "K", "K", "K", "K", "K", "K", "K", "K", "K", "K", "K", "K", "K"], "positions_angstrom": [[-2.825, -10.165, 6.363], [-2.825, -7.261, 6.363], [-2.825, -4.356, 6.363], [-2.825, -1.452, 6.363], [-2.825, -13.069, 6.363], [-0.002, -11.617, 6.491], [-0.002, -8.712, 6.491], [-0.002, -5.808, 6.491], [-0.002, -2.904, 6.491], [-0.002, 0.0, 6.491], [-6.167, -10.166, 6.363], [-6.167, -7.261, 6.363], [-6.167, -4.357, 6.363], [-6.167, -1.453, 6.363], [-6.167, 1.452, 6.363], [-4.496, -11.617, 6.464], [-4.496, -8.713, 6.464], [-4.496, -5.809, 6.464], [-4.496, -2.904, 6.464], [-4.496, -0.0, 6.464], [-7.264, -11.617, 5.5], [-7.264, -8.713, 5.5], [-7.264, -5.809, 5.5], [-7.264, -2.905, 5.5], [-7.264, -0.0, 5.5], [-1.728, -11.617, 5.5], [-1.728, -8.713, 5.5], [-1.728, -5.808, 5.5], [-1.728, -2.904, 5.5], [-1.728, 0.0, 5.5], [-7.449, -10.165, 8.846], [-7.449, -7.261, 8.846], [-7.449, -4.357, 8.846], [-7.449, -1.452, 8.846], [-7.449, 1.452, 8.846], [-4.494, -11.617, 8.682], [-4.494, -8.713, 8.682], [-4.494, -5.809, 8.682], [-4.494, -2.904, 8.682], [-4.494, -0.0, 8.682], [-1.54, -10.165, 8.845], [-1.54, -7.261, 8.845], [-1.54, -4.357, 8.845], [-1.54, -1.453, 8.845], [-1.54, -13.07, 8.845], [-0.0, -11.617, 9.249], [-0.0, -8.713, 9.249], [-0.0, -5.809, 9.249], [-0.0, -2.905, 9.249], [-0.0, -0.0, 9.249], [-2.729, -11.617, 9.819], [-2.729, -8.713, 9.819], [-2.729, -5.808, 9.819], [-2.729, -2.904, 9.819], [-2.729, -0.0, 9.819], [-6.259, -11.617, 9.819], [-6.259, -8.713, 9.819], [-6.259, -5.808, 9.819], [-6.259, -2.904, 9.819], [-6.259, 0.0, 9.819], [-2.987, -10.165, 11.395], [-2.989, -7.26, 11.401], [-2.988, -4.357, 11.397], [-2.989, -1.45, 11.398], [-2.988, -13.07, 11.399], [-0.004, -11.618, 11.33], [-0.004, -8.713, 11.331], [-0.003, -5.809, 11.332], [-0.002, -2.905, 11.331], [-0.006, 0.001, 11.331], [-6.008, -10.163, 11.396], [-6.008, -7.259, 11.402], [-6.01, -4.354, 11.4], [-6.009, -1.452, 11.403], [-6.008, 1.452, 11.398], [-4.496, -11.618, 12.229], [-4.496, -8.71, 12.236], [-4.495, -5.811, 12.239], [-4.497, -2.904, 12.234], [-4.497, -0.002, 12.237], [-7.274, -11.608, 12.368], [-7.274, -8.718, 12.371], [-7.276, -5.802, 12.374], [-7.275, -2.902, 12.378], [-7.274, -0.007, 12.373], [-1.721, -11.626, 12.37], [-1.721, -8.711, 12.37], [-1.722, -5.81, 12.368], [-1.721, -2.906, 12.364], [-1.723, 0.007, 12.372], [-7.444, -10.163, 13.974], [-7.442, -7.257, 13.944], [-7.449, -4.356, 13.969], [-7.447, -1.449, 13.972], [-7.437, 1.455, 13.938], [-4.495, -10.171, 13.954], [-4.495, -7.253, 14.01], [-4.484, -4.353, 13.961], [-4.495, -1.459, 13.993], [-4.5, 1.464, 13.975], [-1.556, -10.161, 13.945], [-1.552, -7.262, 13.953], [-1.551, -4.348, 13.95], [-1.554, -1.451, 13.941], [-1.549, -13.066, 13.972], [-0.004, -11.609, 14.622], [-0.008, -8.724, 14.649], [-0.008, -5.808, 14.616], [-0.005, -2.891, 14.642], [-0.005, -0.009, 14.624], [-3.024, -11.613, 14.676], [-3.03, -8.72, 14.682], [-3.012, -5.804, 14.687], [-3.024, -2.904, 14.667], [-3.025, -0.002, 14.687], [-5.974, -11.616, 14.674], [-5.973, -8.713, 14.687], [-5.975, -5.802, 14.686], [-5.977, -2.914, 14.691], [-5.968, 0.003, 14.686], [-9.586, -17.414, 17.171], [-8.935, -12.917, 17.019], [-8.99, -22.106, 17.046], [-14.166, -16.018, 17.108], [-13.406, -11.367, 17.121], [-13.556, -21.084, 17.071], [-12.203, -18.693, 20.907], [-11.612, -14.075, 20.775], [-11.836, -9.047, 20.882], [-7.682, -20.093, 20.96], [-7.13, -15.491, 20.789], [-7.403, -10.475, 20.828], [-9.509, -17.285, 24.55], [-9.509, -12.445, 24.55], [-9.509, -22.126, 24.55], [-14.003, -15.833, 24.55], [-14.003, -10.992, 24.55], [-14.003, -20.673, 24.55], [-11.756, -18.979, 28.299], [-11.756, -14.139, 28.299], [-11.756, -9.298, 28.299], [-7.262, -20.431, 28.299], [-7.262, -15.591, 28.299], [-7.262, -10.75, 28.299]]}, "structure_relaxed_by_DFT": {"cell_angstrom": [[-8.988, 2.904, 0.0], [0.0, -14.521, 0.0], [0.0, 0.0, 33.799]], "elements": ["Ta", "Ta", "Ta", "Ta", "Ta", "Ta", "Ta", "Ta", "Ta", "Ta", "Ta", "Ta", "Ta", "Ta", "Ta", "N", "N", "N", "N", "N", "N", "N", "N", "N", "N", "N", "N", "N", "N", "N", "Ta", "Ta", "Ta", "Ta", "Ta", "Ta", "Ta", "Ta", "Ta", "Ta", "Ta", "Ta", "Ta", "Ta", "Ta", "N", "N", "N", "N", "N", "N", "N", "N", "N", "N", "N", "N", "N", "N", "N", "Ta", "Ta", "Ta", "Ta", "Ta", "Ta", "Ta", "Ta", "Ta", "Ta", "Ta", "Ta", "Ta", "Ta", "Ta", "N", "N", "N", "N", "N", "N", "N", "N", "N", "N", "N", "N", "N", "N", "N", "Ta", "Ta", "Ta", "Ta", "Ta", "Ta", "Ta", "Ta", "Ta", "Ta", "Ta", "Ta", "Ta", "Ta", "Ta", "N", "N", "N", "N", "N", "N", "N", "N", "N", "N", "N", "N", "N", "N", "N", "K", "K", "K", "K", "K", "K", "K", "K", "K", "K", "K", "K", "K", "K", "K", "K", "K", "K", "K", "K", "K", "K", "K", "K"], "positions_angstrom": [[-2.825, -10.165, 6.363], [-2.825, -7.261, 6.363], [-2.825, -4.356, 6.363], [-2.825, -1.452, 6.363], [-2.825, -13.069, 6.363], [-0.002, -11.617, 6.491], [-0.002, -8.712, 6.491], [-0.002, -5.808, 6.491], [-0.002, -2.904, 6.491], [-0.002, 0.0, 6.491], [-6.167, -10.166, 6.363], [-6.167, -7.261, 6.363], [-6.167, -4.357, 6.363], [-6.167, -1.453, 6.363], [-6.167, 1.452, 6.363], [-4.496, -11.617, 6.464], [-4.496, -8.713, 6.464], [-4.496, -5.809, 6.464], [-4.496, -2.904, 6.464], [-4.496, -0.0, 6.464], [-7.264, -11.617, 5.5], [-7.264, -8.713, 5.5], [-7.264, -5.809, 5.5], [-7.264, -2.905, 5.5], [-7.264, -0.0, 5.5], [-1.728, -11.617, 5.5], [-1.728, -8.713, 5.5], [-1.728, -5.808, 5.5], [-1.728, -2.904, 5.5], [-1.728, 0.0, 5.5], [-7.449, -10.165, 8.846], [-7.449, -7.261, 8.846], [-7.449, -4.357, 8.846], [-7.449, -1.452, 8.846], [-7.449, 1.452, 8.846], [-4.494, -11.617, 8.682], [-4.494, -8.713, 8.682], [-4.494, -5.809, 8.682], [-4.494, -2.904, 8.682], [-4.494, -0.0, 8.682], [-1.54, -10.165, 8.845], [-1.54, -7.261, 8.845], [-1.54, -4.357, 8.845], [-1.54, -1.453, 8.845], [-1.54, -13.07, 8.845], [-0.0, -11.617, 9.249], [-0.0, -8.713, 9.249], [-0.0, -5.809, 9.249], [-0.0, -2.905, 9.249], [-0.0, -0.0, 9.249], [-2.729, -11.617, 9.819], [-2.729, -8.713, 9.819], [-2.729, -5.808, 9.819], [-2.729, -2.904, 9.819], [-2.729, 0.0, 9.819], [-6.259, -11.617, 9.819], [-6.259, -8.713, 9.819], [-6.259, -5.808, 9.819], [-6.259, -2.904, 9.819], [-6.259, 0.0, 9.819], [-2.996, -10.165, 11.4], [-2.997, -7.26, 11.407], [-2.996, -4.357, 11.402], [-2.997, -1.45, 11.404], [-2.995, -13.07, 11.404], [0.004, -11.615, 11.328], [0.004, -8.714, 11.329], [0.005, -5.809, 11.33], [0.006, -2.903, 11.328], [0.002, -0.002, 11.329], [-5.991, -10.164, 11.404], [-5.987, -7.261, 11.409], [-5.99, -4.356, 11.406], [-5.99, -1.453, 11.411], [-5.99, 1.451, 11.404], [-4.492, -11.617, 12.212], [-4.493, -8.71, 12.219], [-4.49, -5.81, 12.222], [-4.493, -2.903, 12.217], [-4.492, -0.001, 12.221], [-7.253, -11.611, 12.35], [-7.251, -8.715, 12.355], [-7.25, -5.806, 12.354], [-7.253, -2.902, 12.36], [-7.25, -0.006, 12.357], [-1.73, -11.624, 12.346], [-1.733, -8.711, 12.346], [-1.729, -5.809, 12.347], [-1.73, -2.903, 12.342], [-1.732, 0.006, 12.352], [-7.448, -10.166, 13.945], [-7.443, -7.258, 13.93], [-7.45, -4.358, 13.94], [-7.446, -1.451, 13.953], [-7.442, 1.453, 13.923], [-4.488, -10.172, 13.94], [-4.488, -7.257, 13.978], [-4.477, -4.355, 13.943], [-4.489, -1.458, 13.968], [-4.491, 1.461, 13.949], [-1.54, -10.165, 13.914], [-1.535, -7.267, 13.927], [-1.531, -4.349, 13.922], [-1.54, -1.453, 13.92], [-1.534, -13.068, 13.944], [0.001, -11.611, 14.541], [-0.002, -8.725, 14.548], [-0.001, -5.809, 14.55], [0.0, -2.892, 14.553], [0.004, -0.006, 14.542], [-3.002, -11.612, 14.638], [-3.01, -8.72, 14.654], [-2.983, -5.801, 14.657], [-3.001, -2.908, 14.631], [-3.007, -0.0, 14.661], [-5.977, -11.615, 14.642], [-5.977, -8.714, 14.66], [-5.976, -5.798, 14.66], [-5.976, -2.917, 14.658], [-5.971, 0.007, 14.661], [-9.83, -17.384, 17.179], [-8.98, -12.829, 17.09], [-9.134, -22.137, 17.107], [-14.328, -15.988, 17.151], [-13.456, -11.286, 17.165], [-13.672, -20.958, 17.154], [-12.101, -18.804, 20.961], [-11.697, -14.054, 20.891], [-11.795, -9.161, 20.964], [-7.599, -20.206, 20.97], [-7.192, -15.477, 20.9], [-7.323, -10.584, 20.92], [-9.513, -17.265, 24.587], [-9.513, -12.424, 24.587], [-9.513, -22.105, 24.587], [-14.007, -15.813, 24.587], [-14.007, -10.972, 24.587], [-14.007, -20.653, 24.587], [-11.76, -18.959, 28.336], [-11.76, -14.119, 28.336], [-11.76, -9.278, 28.336], [-7.266, -20.411, 28.336], [-7.266, -15.571, 28.336], [-7.266, -10.73, 28.336]]}, "work_of_adhesion_is_capped": "The calculated work to part is larger than the metal's own work of cohesion, so the work of adhesion is the latter. The work to part is the interface's, and a margin of under about 0.1 J/m² doesn't settle which would break first.", "run_times": ["search of a film's placings with PET-MAD (144 atoms): 84 s on 16 vCPUs (AMD EPYC).", "r²SCAN+rVV10 relaxation of a slab, 5 runs (24 to 144 atoms): 15 to 693 s each on 16 vCPUs (AMD EPYC, Intel Xeon)."]}